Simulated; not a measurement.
{"formula": "ZrCl2", "space_group": "R3m", "property": "lattice thermal conductivity", "of": {"temperature_K": 300}, "method": {"name": "the phonons' Boltzmann equation with three-phonon, four-phonon and isotope scattering, and wave-like tunnelling between branches, on forces from r²SCAN+rVV10", "program": "The DFT code, phono3py 4.13 and FourPhonon 1.3, with our own scripts for the force constants", "known_error": "In our test of r²SCAN+rVV10 near 300 K on 14 crystals of layers or chains, and none of molecules, it was typically a factor of 1.4 from the measured value, and mostly too high."}, "notes": ["The conductivity is a mean over directions, for the perfect lattice as it is at 0 K, whether or not that survives to this temperature.", "The force constants were fitted to the forces in 128 randomly displaced supercells, with Born charges found by perturbation theory with r²SCAN.", "Across weak bonds the value is the least sure: in three layered crystals, other random supercells moved it by 11 to 24%, and the ratio of the best direction to the worst by up to 37%.", "The strongest bonds set the cubic forces' share, which says little of a loosely held atom.", "The carriers' medians are weighted by the heat that each mode carries, and that of the free path needn't be the product of the other two. These medians follow whichever modes still carry the heat, so more scattering can raise them.", "The carriers' speed along a direction is only its part that way, and the figures that name no direction are of the mean.", "Branches are counted from the lowest at each wavevector.", "The phonons' mesh has 4,761 wavevectors, and a listed mode's share of the heat is that of all its equivalent wavevectors together. The modes nearest Γ also stand for the longer waves that the mesh misses, so their shares, and those of the lowest frequencies, depend on the mesh.", "The grains' walls are taken to scatter every phonon. The values by axis within one grain include tunnelling.", "An element's sites are numbered in the order in which the structure lists them.", "Wavevectors q are in the reciprocal axes of the conventional cell."], "caution": "The crystal's structure or ground state is in some doubt; see the notes after the results.", "structure": {"cell": {"a": 3.389, "c": 19.378}, "sites": [["Zr", "3a", 0, 0, 0], ["Cl", "3a", 0, 0, 0.245], ["Cl", "3a", 0, 0, 0.4217]], "relaxed_in": "r²SCAN+rVV10", "starting_structure": "a measured one from the Crystallography Open Database"}, "values": {"conductivity_W_per_m_K": 25, "conductivity_by_axis_W_per_m_K": {"a": 37, "b": 37, "c": 1.9}, "isotopically_pure_conductivity_W_per_m_K": 28, "conductivity_in_100_nm_grains_W_per_m_K": 14, "conductivity_by_axis_within_one_100_nm_grain_W_per_m_K": {"a": 20, "b": 20, "c": 0.88}, "frequency_below_which_heat_is_carried_in_100_nm_grains_cm-1": {"50%": 104, "90%": 156}, "percent_of_heat_by_the_lowest_three_branches_in_100_nm_grains": 94, "lattice_thermal_diffusivity_mm2_per_s": 14, "isochoric_heat_capacity_MJ_per_m3_K": 1.76, "heat_carriers": {"median_free_path_nm": 65, "median_speed_km_per_s": 3.3, "median_lifetime_ps": 18, "percent_of_heat_capacity_that_carries_half_the_heat": 4.7}, "heat_carriers_along_the_best_direction": {"median_speed_km_per_s": 2.8, "median_lifetime_ps": 18, "percent_of_heat_capacity_that_carries_half_the_heat": 3.1}, "heat_carriers_along_the_worst_direction": {"median_speed_km_per_s": 1.6, "median_lifetime_ps": 48, "percent_of_heat_capacity_that_carries_half_the_heat": 0.12}, "frequency_below_which_heat_is_carried_cm-1": {"50%": 90, "90%": 146}, "percent_of_heat_by_frequency_cm-1": {"0 to 20": 3, "20 to 40": 14, "40 to 60": 12, "60 to 80": 14, "80 to 100": 15, "100 to 120": 16, "120 to 140": 13, "140 to 160": 7, "160 to 180": 2, "over 180": 4}, "percent_of_heat_by_branch": {"1": 33, "2": 30, "3": 33, "4": 1, "5": 1, "6": 0, "7 to 9": 1}, "modes_that_carry_the_most_heat": [{"branch": 3, "at": "q = (1/23, 0, 0)", "equivalent_wavevectors": 6, "frequency_cm-1": 29, "speed_km_per_s": 5.8, "lifetime_ps": 130, "percent_of_heat": 2.6}, {"branch": 3, "at": "q = (0, 1/23, 1/3)", "equivalent_wavevectors": 6, "frequency_cm-1": 30, "speed_km_per_s": 5.4, "lifetime_ps": 120, "percent_of_heat": 2.1}, {"branch": 3, "at": "q = (1/23, 0, 1/3)", "equivalent_wavevectors": 6, "frequency_cm-1": 31, "speed_km_per_s": 5.5, "lifetime_ps": 82, "percent_of_heat": 1.5}, {"branch": 3, "at": "q = (1/23, 1/23, 1/3)", "equivalent_wavevectors": 12, "frequency_cm-1": 50, "speed_km_per_s": 5.5, "lifetime_ps": 42, "percent_of_heat": 1.2}, {"branch": 2, "at": "q = (1/23, 0, 0)", "equivalent_wavevectors": 6, "frequency_cm-1": 18, "speed_km_per_s": 3.7, "lifetime_ps": 130, "percent_of_heat": 1.1}, {"branch": 3, "at": "q = (1/23, 1/23, 0)", "equivalent_wavevectors": 6, "frequency_cm-1": 50, "speed_km_per_s": 5.6, "lifetime_ps": 48, "percent_of_heat": 0.7}, {"branch": 3, "at": "q = (1/23, 1/23, 2/3)", "equivalent_wavevectors": 12, "frequency_cm-1": 52, "speed_km_per_s": 5.2, "lifetime_ps": 32, "percent_of_heat": 0.7}, {"branch": 2, "at": "q = (1/23, 0, 1/3)", "equivalent_wavevectors": 6, "frequency_cm-1": 20, "speed_km_per_s": 3.4, "lifetime_ps": 100, "percent_of_heat": 0.7}], "heat_capacity_weighted_anharmonic_linewidth_percent_of_frequency": 0.37, "cubic_forces_at_classical_thermal_displacements_percent_of_harmonic": 16, "four_phonon_percent_of_heat_carrying_phonons_scattering": 4, "tunnelling_percent_of_conductivity": 0}, "ground_state": {"method": "r²SCAN+rVV10", "program": "dft", "energy_above_hull_meV_per_atom": 0, "magnetic_order": "none"}, "notes_on_the_results": {"notes": ["The conductivity would be 6% higher without four-phonon scattering, and 12% lower in the relaxation-time approximation.", "Our own correction for the longest sound waves, which phono3py's mesh samples poorly, gives 4% of the conductivity.", "By the fitted force constants, the lowest optical mode at Γ is 198 cm⁻¹, moving the atoms mostly perpendicular to c, with 100% of its kinetic energy on Cl (50% on Cl2 and 50% on Cl1); and the lowest mode of the waves that double the cell, at q = (0, 0, 3/2), is 24 cm⁻¹, moving the atoms mostly perpendicular to c, with 57% of its kinetic energy on Zr and 43% on Cl (21% on Cl2 and 21% on Cl1). Under 40 cm⁻¹ the fit can be off by tens of cm⁻¹, and can hide a weak instability. A mode can be low because its atoms are heavy, so these shares needn't show which atom is held most loosely.", "A separate calculation of its harmonic spectrum, by frozen waves, found no imaginary mode at its own wavevectors.", "The remaining notes are on the crystal's structure and ground state.", "Learned potentials relaxed some other structures of this formula and put them higher, and DFT didn't calculate them, so one may still be lower.", "At its size, the gap in r²SCAN+rVV10 is typically 20 to 40% too narrow, by our tests, and can be under half the real one."]}, "run_times": {"this_property": ["Drawing of randomly displaced supercells: 1 s on 4 vCPUs (AMD EPYC).", "r²SCAN+rVV10 single point, 56 runs: from 6 s (24 atoms, 18 k-points) to 15 s (30 atoms, 3×3×3 k-mesh) on 16 vCPUs (AMD EPYC), summing to 8.3 min.", "r²SCAN+rVV10 single point, 76 runs: from 10 s (18 atoms, 18 k-points) to 21 s (30 atoms, 2×2×2 k-mesh) on 4 vCPUs (AMD EPYC), summing to 19 min.", "r²SCAN DFPT permittivity and Born charges with their ground state (3 atoms, 256 k-points, further k-points of its own for the field's response): 24 s on 4 vCPUs (AMD EPYC).", "phono3py and FourPhonon, phonon Boltzmann transport with three-phonon scattering and randomly sampled four-phonon processes, after a fit of force constants to given forces (3 atoms, 4,761 three-phonon q-points): 3.1 min on 16 vCPUs (AMD EPYC).", "Together these used 4.4 vCPU-hours."]}}